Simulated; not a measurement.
{"formula": "Ru7IrO16", "space_group": "Immm", "property": "barrier to an atom's migration", "of": {"atom": "O", "mechanism": "vacancy", "path": "the easiest"}, "method": {"name": "r²SCAN in a supercell, on paths from nudged elastic bands in the learned potential PET-OMat", "program": "The DFT code, with UPET 0.3.1 and ASE 3.30 for the paths"}, "notes": ["The barrier is the least energy, above the lowest form of one isolated vacancy, at which the hops that were found join into an endless path. The energy to make the vacancy, its binding to other defects, and zero-point motion are left out.", "The supercell has 96 atoms and repeats every 9.0 Å, with the crystal's lattice held. The vacancy is neutral, since the crystal comes out as a metal. If the real one has a gap, its vacancy may be charged, and have another barrier.", "The limiting hop is that of DFT's path, and needn't be the one that sets the potential's own barrier.", "PET-OMat takes no spins as input, and learned mostly from parallel ones.", "An element's sites are numbered in the order in which the structure lists them.", "Fixed settings of the search for hops, unless a run says otherwise: BFGS relaxes the defect's forms to 0.015 eV/Å or for 150 steps, whichever comes first. A band starts with 5 to 9 images between its ends, and has springs of 1 eV/Å² and the improved tangent. FIRE moves it to 0.3 eV/Å or for 25 steps, and then, with its top image climbing and looser limits for the others, to 0.04 eV/Å or for 80 steps. A band that passes a resting place is split there. A top image that hasn't settled is then moved on its own, by BFGS. A hop is given up if its ends relax to other places, if over 0.12 eV/Å is left on its top image, or if an atom jumps over 2.2 Å between images. In a larger cell BFGS relaxes each form and saddle to 0.01 eV/Å or for 110 steps, with a saddle kept from moving along its band. Any band still running 120 minutes into the search is stopped, and so is any relaxation at 180 minutes.", "Fixed settings of DFT's correction of a hop: it takes up to 10 quasi-Newton steps, which start from the potential's force constants and move no atom over 0.2 Å. They end once the next is predicted to change the energy by under 0.02 eV, or 0.06 after the last that is allowed, and that change is added. A saddle whose first forces reach 0.15 eV/Å (rms) is also tested by a step off it, if any step is left.", "The values leave out spin–orbit coupling.", "The remaining notes are on the crystal's structure and ground state.", "Without a U, r²SCAN can turn an insulating oxide or halide with moments into a metal.", "The magnetic orders were compared without spin–orbit coupling, which is strong on Ru, and can change which is lowest.", "r²SCAN can give a metal moments that are too large, or that the real one lacks, and can choose the wrong order."], "caution": "Some of these results are doubtful; see the notes after them.", "values": {"barrier_eV": 1.72, "path_crosses_the_crystal": "in the ab plane", "hops_calculated_in_DFT": [{"between": "O3 and O5", "length_Å": 2.78, "saddle_above_the_lowest_form_eV": 1.71}, {"between": "O3 and O5", "length_Å": 2.78, "saddle_above_the_lowest_form_eV": 1.72}, {"between": "O3 and O1", "length_Å": 2.78, "saddle_above_the_lowest_form_eV": 1.75}, {"between": "O4 and O5", "length_Å": 2.78, "saddle_above_the_lowest_form_eV": 1.85}, {"between": "O3 and O2", "length_Å": 2.77, "saddle_above_the_lowest_form_eV": 1.91}, {"between": "O3 and O3", "length_Å": 2.49, "direction": "along b", "saddle_above_the_lowest_form_eV": 1.93}, {"between": "O4 and O5", "length_Å": 2.78, "saddle_above_the_lowest_form_eV": 1.95}, {"between": "O4 and O1", "length_Å": 2.79, "saddle_above_the_lowest_form_eV": 1.96}], "energy_above_the_lowest_form_eV": {"O4": 0.0, "O5": 0.02, "O3": 0.02, "O2": 0.1, "O1": 0.12}, "neighbours_of_the_moving_atom": {"at_the_limiting_saddle": "2 Ru at 1.83 to 2.12 Å and 5 O at 2.47 to 2.76 Å", "nearest_other_atom_there": "Ru at 2.64 Å", "nearest_Ru_there_had_they_not_moved": "1.71 to 2.28 Å", "nearest_Ru_when_it_is_on_its_lattice_site": "3 at 1.94 to 1.99 Å"}, "by_the_learned_potential_alone": {"barrier_without_size_correction_eV": 2.13, "energies_along_the_limiting_hop_without_size_correction_eV": [0.18, 0.84, 1.81, 2.14, 1.86, 0.89, 0.21], "limiting_hop_bows_by_Å": 0.4}}, "structure": {"cell": {"a": 6.351, "b": 6.353, "c": 12.48}, "sites": [["Ru", "2a", 0, 0, 0], ["Ru", "4i", 0, 0, 0.2495], ["Ru", "4j", 0.5, 0, 0.1246], ["Ru", "4j", 0.5, 0, 0.3746], ["Ir", "2c", 0.5, 0.5, 0], ["O", "4e", 0.3042, 0, 0], ["O", "4f", 0.1944, 0.5, 0], ["O", "8l", 0, 0.1956, 0.1251], ["O", "8l", 0, 0.1943, 0.3746], ["O", "8m", 0.3055, 0, 0.2497]], "relaxed_in": "r²SCAN", "starting_structure": "an ordered model of a disordered alloy, made by putting other elements into a structure from the Materials Project or the Crystallography Open Database and relaxing it with the learned potential PET-OMat"}, "ground_state": {"method": "r²SCAN", "program": "dft", "energy_above_hull_meV_per_atom": 0, "magnetic_order": "ferrimagnetic"}, "notes_on_the_results": {"notes": ["The potential's own values come from structures that the learned potential PET-OMat relaxed and DFT didn't. The potential was trained on PBE.", "As the potential relaxes it in this supercell, without DFT, the vacancy is lowest at O2. It is 0.06 eV higher at O4, 0.18 eV higher at O1, 0.18 eV higher at O3 and 0.20 eV higher at O5.", "For 1 of the other forms, DFT's energy is that of a structure which the potential relaxed and DFT didn't, since DFT's forces on it were already small.", "The barrier isn't corrected for the strain between the defect and its periodic copies, which is often worth 0.1 eV. The potential's correction, from a cell of 288 atoms (12.7 Å), wasn't applied, since the potential is too far from r²SCAN here.", "The supercell's net moment is 2.7 μB with the vacancy at rest, and 2.7 at the saddle. Each was started from one pattern of spins, and other states of the spins or orbitals, which weren't searched, could shift the barrier.", "On the potential's vacancy and saddle, r²SCAN found forces of 0.15 eV/Å (rms). Relaxing them in r²SCAN moved atoms by up to 0.10 Å. That took 1 step for the vacancy and 1 step for the saddle.", "Joining hops into one network in all three directions takes 1.75 eV, by a calculation that rests partly on structures which only the potential relaxed.", "In the supercell the potential has 2.13 eV for the saddle that limits its own easiest path, and on the same structures, with no atom moved, a second potential, MACE-MPA-0, has 1.53 eV.", "The search follows a limited number of forms and hops, and can miss a lower path. Of 31 candidate hops, 10 were followed to a saddle."]}, "run_times": {"this_property": ["The learned potential PET-OMat, relaxations and nudged elastic bands for a vacancy's hops (95 atoms, at least 10 paths, minima and saddles relaxed again with 287 atoms): 4.4 min on 16 vCPUs (Intel Xeon).", "The learned potential PET-OMat, finite-difference Hessian to precondition DFT's steps, 13 runs (95 atoms): 55 to 64 s each on 4 vCPUs, summing to 13 min.", "r²SCAN single point, 18 runs (95 atoms, 72 k-points, spin-polarised): 4.3 to 8.2 min each on 16 vCPUs (AMD EPYC), summing to 1.8 h.", "r²SCAN single point, 23 runs (95 atoms, 72 k-points, spin-polarised): 5.2 to 7.4 min each on 32 vCPUs (AMD EPYC), summing to 2.4 h.", "Together these used 108 vCPU-hours."]}}